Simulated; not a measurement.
{"formula": "La12Ru3In2", "space_group": "I4/mmm", "property": "electric field gradients and quadrupole couplings", "method": {"name": "r²SCAN", "program": "dft", "known_error": "In our tests on 74 crystals, 83 quadrupole couplings of various elements lay typically 10% from the measured ones, and within 25% four times in five, though small ones can be far off."}, "notes": ["The gradients are for atoms at rest. Vzz is the tensor's principal value of largest size. A coupling is the size of eQVzz/h, for the isotope's tabulated quadrupole moment Q (Stone, IAEA, INDC(NDS)-0833, 2021). A site's number counts its element's sites in the structure's order.", "Spin–orbit coupling is left out, which can move the gradients at and beside In. In our tests it moved some heavy elements' by next to nothing, and Bi's in Bi₂Se₃ by over half."], "caution": "Some of these results are doubtful; see the notes after them.", "structure": {"cell": {"a": 10.185, "c": 10.411}, "sites": [["La", "8h", 0.3194, 0.3194, 0], ["La", "16n", 0, 0.2394, 0.185], ["Ru", "2a", 0, 0, 0], ["Ru", "4e", 0, 0, 0.3488], ["In", "4c", 0, 0.5, 0]], "relaxed_in": "r²SCAN", "starting_structure": "a guess, made by putting other elements into a known structure and scaling its cell"}, "values": {"sites": {"La1": {"Vzz_1e21_V_per_m2": -2.31, "asymmetry": 0.52, "isotope": "139La", "quadrupole_coupling_size_MHz": 11.5, "highest_NQR_line_MHz": 2.4}, "La2": {"Vzz_1e21_V_per_m2": 8.09, "asymmetry": 0.77, "isotope": "139La", "quadrupole_coupling_size_MHz": 40.3, "highest_NQR_line_MHz": 8.09}, "Ru1": {"Vzz_1e21_V_per_m2": 7.41, "asymmetry": 0.0, "isotope": "101Ru", "quadrupole_coupling_size_MHz": 82.4, "highest_NQR_line_MHz": 24.7}, "Ru2": {"Vzz_1e21_V_per_m2": -4.44, "asymmetry": 0.0, "isotope": "101Ru", "quadrupole_coupling_size_MHz": 49.4, "highest_NQR_line_MHz": 14.8}, "In": {"Vzz_1e21_V_per_m2": 6.37, "asymmetry": 0.99, "isotope": "115In", "quadrupole_coupling_size_MHz": 119, "highest_NQR_line_MHz": 18.2}}}, "ground_state": {"method": "r²SCAN", "program": "dft", "energy_above_hull_meV_per_atom": 81, "magnetic_order": "none"}, "notes_on_the_results": {"notes": ["By Löwdin's projections, In's p orbital along the axis of Vzz holds 0.81 electrons, and the two across it 0.84 each on average. These counts move charge from anions to cations, so they compare only between sites with like neighbours, and to about 0.03 electron. In our tests an imbalance of under 0.2 electron followed the gradient poorly.", "At La1, La2, Ru1 and Ru2, a coarser mesh of k-points may change the gradient by up to a quarter, or by 0.04 × 10²¹ V/m² where it is small.", "Where the asymmetry is near 1, Vzz's sign and axis say little."]}, "run_times": {"this_property": ["r²SCAN single point with electric field gradients, 2 runs (17 atoms): 19 s (7×7×7 k-mesh) and 39 s (192 k-points) on 16 vCPUs.", "r²SCAN single point (17 atoms, 192 k-points): 15 s on 16 vCPUs (AMD EPYC).", "Together these used 19 vCPU-minutes."]}}